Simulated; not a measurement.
{"formula": "Sr4YTe5", "space_group": "I4/m", "property": "electric field gradients and quadrupole couplings", "method": {"name": "r²SCAN+rVV10", "program": "dft", "known_error": "In our tests on 74 crystals, 83 quadrupole couplings of various elements lay typically 10% from the measured ones, and within 25% four times in five, though small ones can be far off."}, "notes": ["The gradients are for atoms at rest. Vzz is the tensor's principal value of largest size. A coupling is the size of eQVzz/h, for the isotope's tabulated quadrupole moment Q (Stone, IAEA, INDC(NDS)-0833, 2021). A site's number counts its element's sites in the structure's order.", "Spin–orbit coupling is left out, which can move the gradients at and beside Te. In our tests it moved some heavy elements' by next to nothing, and Bi's in Bi₂Se₃ by over half."], "caution": "Some of these results are doubtful; see the notes after them.", "structure": {"cell": {"a": 10.327, "c": 6.536}, "sites": [["Sr", "8h", 0.1992, 0.4046, 0], ["Y", "2a", 0, 0, 0], ["Te", "2b", 0, 0, 0.5], ["Te", "8h", 0.0967, 0.7125, 0]], "relaxed_in": "r²SCAN+rVV10", "starting_structure": "a calculated one from the Alexandria database"}, "values": {"sites": {"Sr": {"Vzz_1e21_V_per_m2": 1.5, "asymmetry": 0.15, "Vzz_axis": "at right angles to c (towards a neighbouring Te)", "isotope": "87Sr", "quadrupole_coupling_size_MHz": 11.1, "highest_NQR_line_MHz": 1.84}, "Y": {"Vzz_1e21_V_per_m2": 4.1, "asymmetry": 0.0}, "Te1": {"Vzz_1e21_V_per_m2": 12.6, "asymmetry": 0.0}, "Te2": {"Vzz_1e21_V_per_m2": 5.57, "asymmetry": 0.09}}}, "ground_state": {"method": "r²SCAN+rVV10", "program": "dft", "energy_above_hull_meV_per_atom": 40, "magnetic_order": "none"}, "notes_on_the_results": {"notes": ["At Y, Te1 and Te2, a coarser mesh of k-points may change the gradient by up to a quarter, or by 0.04 × 10²¹ V/m² where it is small."]}, "run_times": {"this_property": ["r²SCAN+rVV10 single point with electric field gradients, 2 runs (10 atoms): 19 s (640 k-points) and 27 s (1,215 k-points) on 16 vCPUs (AMD EPYC)."]}}